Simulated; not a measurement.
{"formula": "Ir6Ga3Sn2B2", "space_group": "P-62m", "property": "relaxed structure and formation energy", "method": {"name": "r²SCAN", "program": "our DFT code", "known_error": "On alloys and other crystals with few anions or none in our tests, it missed measured formation enthalpies by 0.05 eV per atom and volumes by 1.5% on average. Its competing phases and elements may have used any of our builds. Put on one zero, their energies agreed within 0.13 meV per atom in nine of ten, but about one magnetic run in fifty ended in another state."}, "notes": ["A learned potential took the relaxation's first steps, and DFT finished it. No distortion of lower symmetry was looked for, except any that an order of spins or orbitals brings, so the crystal may be unstable against one.", "The values with spin–orbit coupling rest on a further run, with no atom moved. All the others leave it out. In our tests on six compounds, our DFT code and VASP differed by 0.01 eV per atom on average in the coupling's effect on the formation energy.", "The hull is built from a list of measured and predicted phases of these elements, in the same method. Most of those were relaxed by a learned potential and then loosely by DFT, which in a few left the potential's cell as it was.", "In our tests the cohesive energies of 22 transition metals missed by 0.4 eV per atom on average, and a compound carries its elements' errors in proportion.", "The states at the Fermi level are averaged over about 0.1 eV.", "A label such as B1 counts that element's sites, in the structure's order.", "Our list of phases has no other structure of this formula, so none was compared.", "r²SCAN puts grey tin, the reference for Sn, about 0.1 eV per atom too far below white tin, the metal (against the real difference in Mehl et al., arXiv:2010.07168). So a metal's formation energy can be about 0.1 eV too high for each Sn atom, as our fit to measured intermetallics also finds, with a wide scatter. That changes its energy above the hull only where elemental Sn is a competing phase."], "structure": {"cell": {"a": 6.394, "c": 5.543}, "sites": [["Ir", "6i", 0.2629, 0, 0.2509], ["Ga", "3f", 0.599, 0, 0], ["Sn", "2d", "1/3", "2/3", 0.5], ["B", "1a", 0, 0, 0], ["B", "1b", 0, 0, 0.5]], "relaxed_in": "r²SCAN", "before_relaxation": {"source": "a calculated one, made by putting other elements into a structure from the Materials Project or the Crystallography Open Database and relaxing it with the learned potential PET-OMat", "space_group": "P-62m", "cell": {"a": 6.465, "c": 5.554}, "sites": [["Ir", "6i", 0.263, 0, 0.2515], ["Ga", "3f", 0.5989, 0, 0], ["Sn", "2d", "1/3", "2/3", 0.5], ["B", "1a", 0, 0, 0], ["B", "1b", 0, 0, 0.5]]}}, "values": {"formation_energy_eV_per_atom": -0.417, "energy_above_hull_meV_per_atom": 0, "cohesive_energy_eV_per_atom": 5.81, "band_gap_eV": 0.0, "states_at_fermi_level_per_eV_per_atom": 0.25, "unenhanced_sommerfeld_coefficient_mJ_per_K2_per_mol_of_atoms": 0.58, "density_g_per_cm3": 13.72, "volume_Å3_per_atom": 15.1, "magnetic_order": "none", "formation_energy_with_spin_orbit_eV_per_atom": -0.394, "band_gap_with_spin_orbit_eV": 0.0, "states_at_fermi_level_with_spin_orbit_per_eV_per_atom": 0.26, "dimensions_of_bonding": 3, "is_polar": false, "nearest_neighbours_Å": {"Ir–B": 2.18, "Ir–Ga": 2.56, "Ir–Sn": 2.76}, "neighbours": {"Ir": "2 B at 2.18 Å (79° apart), 3 Ga (1 at 2.56 and 2 at 2.65 Å), 2 Sn at 2.76 Å and 4 Ir (1 at 2.76, 1 at 2.78 and 2 at 2.91 Å)", "Ga": "6 Ir (2 at 2.56 and 4 at 2.65 Å), 1 B at 2.56 Å, 4 Ga at 3.38 Å and 4 Sn at 3.39 Å", "Sn": "6 Ir at 2.76 Å and 6 Ga at 3.39 Å", "B1": "6 Ir at 2.18 Å and 3 Ga at 2.56 Å", "B2": "6 Ir at 2.18 Å [BIr₆ trigonal prism]"}, "shortest_distances_of_other_pairs_Å": {"Sn–Sn": 3.69}, "lowest_mixture_of_other_formulas": [{"formula": "Ir7Sn4B3", "space_group": "P6_3/m", "share_of_atoms": 0.538, "formation_energy_eV_per_atom": -0.304, "structure_is_from": "the Materials Project"}, {"formula": "Ir3Ga5", "space_group": "P-4n2", "share_of_atoms": 0.363, "formation_energy_eV_per_atom": -0.517, "structure_is_from": "the Materials Project"}, {"formula": "Ir4B3", "space_group": "Fmm2", "share_of_atoms": 0.077, "formation_energy_eV_per_atom": -0.26, "structure_is_from": "our own calculations"}, {"formula": "Ir9Ga3B4", "space_group": "P-62c", "share_of_atoms": 0.022, "formation_energy_eV_per_atom": -0.336, "structure_is_by_analogy": true}], "energy_above_that_mixture_meV_per_atom": -39}, "notes_on_the_results": {"notes": ["The formation energy is relative to fcc Ir, α-Ga, grey Sn and α-rhombohedral B.", "No lower state came from starting with parallel spins."]}, "run_times": {"relaxation_and_ground_state": ["The learned potential PET-MAD, first guess at the structure, which DFT may not use (13 atoms): 12 s on 4 vCPUs (AMD EPYC).", "Our DFT code, r²SCAN single point, 3 runs (13 atoms): from 10 s (252 k-points, light settings) to 55 s (252 k-points, spin-polarised, light settings) on 4 vCPUs, summing to 96 s.", "Our DFT code, r²SCAN single point, 2 runs (13 atoms): 14 s (576 k-points) and 26 s (252 k-points, spin-polarised, light settings) on 16 vCPUs.", "Our DFT code, r²SCAN relaxation (13 atoms, 252 k-points, 5 steps): 11 s on 16 vCPUs (AMD EPYC).", "Our DFT code, r²SCAN single point with band energies (13 atoms, 252 k-points, bands at 132 k-points): 17 s on 16 vCPUs (AMD EPYC).", "Our DFT code, r²SCAN single point with density of states (13 atoms, 150 k-points, 1,200-point k-mesh for the density of states): 24 s on 4 vCPUs (Intel Xeon 6975P-C).", "Our DFT code, r²SCAN+SOC single point with density of states (13 atoms, 150 k-points, 1,200-point k-mesh for the density of states): 5.0 min on 4 vCPUs (Intel Xeon Platinum 8259CL).", "Together these used 47 vCPU-minutes."]}}